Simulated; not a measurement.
{"formula": "Cu2MgCr4S8", "space_group": "R-3m", "property": "effective masses", "method": {"name": "r²SCAN without spin–orbit coupling or phonons, as the bare bands' conductivity masses, averaged over each edge's carriers at 300 K", "program": "The DFT code and BoltzTraP2 26.3.1", "known_error": "We have no test on magnets, whose masses depend strongly on the functional."}, "notes": ["A carrier's mass is the harmonic mean over directions.", "The distance to the next band is the least at one k-point, among the states within 0.1 eV of the edge.", "A density-of-states mass is that of one band with both spins which would hold as many carriers.", "Spin–orbit coupling splits a degenerate valence top, and can make the holes' density-of-states mass lighter.", "The moments are held in their order, which a real crystal may have lost at 300 K. Another order, even of nearly the same energy, can halve or double a heavy mass.", "Coordinates of k are in the reciprocal axes of the conventional cell.", "The remaining notes are on the crystal's structure and ground state.", "r²SCAN can choose the wrong magnetic order, or give one to a crystal that really has none."], "caution": "Some of these results are doubtful; see the notes after them.", "values": {"electron_mass_mₑ": 0.78, "electron_masses_by_direction_mₑ": {"in the ab plane": 0.9, "along c": 0.61}, "electron_density_of_states_mass_mₑ": 1.1, "effective_density_of_conduction_states_at_300_K_per_cm3": 2.7e+19, "conduction_bottom_at": "zone-boundary point k = (0, 0.5, 1)", "distance_to_the_next_conduction_band_of_its_spin_eV": 0.54, "distance_to_the_conduction_bottom_of_the_other_spin_eV": 0.28, "hole_mass_mₑ": 2.5, "hole_masses_by_direction_mₑ": {"in the ab plane": 3.3, "along c": 1.7}, "hole_density_of_states_mass_mₑ": 3.3, "effective_density_of_valence_states_at_300_K_per_cm3": 1.5e+20, "valence_top_at": "Γ", "distance_to_the_next_valence_band_of_its_spin_eV": 0.0, "distance_to_the_valence_top_of_the_other_spin_eV": 0.07}, "structure": {"cell": {"a": 6.999, "c": 17.822}, "sites": [["Cu", "6c", 0, 0, 0.1406], ["Mg", "3a", 0, 0, 0], ["Cr", "3b", 0, 0, 0.5], ["Cr", "9e", 0.5, 0, 0], ["S", "6c", 0, 0, 0.2635], ["S", "18h", 0.1576, 0.8424, 0.5852]], "relaxed_in": "r²SCAN", "starting_structure": "a calculated one from the Materials Project"}, "ground_state": {"method": "r²SCAN", "program": "dft", "energy_above_hull_meV_per_atom": 20, "magnetic_order": "ferromagnetic"}, "notes_on_the_results": {"notes": ["Two bands of one spin meet at the valence top.", "The gap of these bands, 0.49 eV, is well under HSE06's, 0.98, but HSE06 can overstate the gaps of such compounds, so either may be the nearer.", "The real crystal may be a metal, without these band edges.", "The remaining notes are on the crystal's structure and ground state.", "Learned potentials relaxed some other structures of this formula and put them higher, and DFT didn't calculate them, so one may still be lower.", "Without a U, the gap in r²SCAN of a compound with moments on an open d shell can be several times too narrow."]}, "run_times": {"this_property": ["r²SCAN single point with band energies, 6 runs (15 atoms, 6×6×6 k-mesh, spin-polarised): from 17 s (bands at 32 k-points) to 45 s (bands at 320 k-points) on 16 vCPUs (AMD EPYC), summing to 2.9 min.", "BoltzTraP2, band interpolation and Boltzmann transport (15 atoms, 8 bands, 521 irreducible k-points): 23 s on 4 vCPUs (AMD EPYC).", "Together these used 48 vCPU-minutes."]}}